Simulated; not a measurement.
{"formula": "Ca2Bi2O2S3", "space_group": "C2/m", "property": "surface energy and band edges", "of": {"face": "(0 0 1)", "termination": "half a plane of S, with Bi at 1.13 Å beneath it as cut"}, "method": {"name": "r²SCAN on a slab, with HSE06 for the band edges that are marked so", "program": "dft", "known_error": "In our tests on ten faces, ionisation energies were on average 0.4 eV off in HSE06 and 0.8 in r²SCAN, and up to 1.1 and 1.7 too low (MgO), and seven faces' affinities 0.3 and 0.4 eV off on average, and up to 0.9 and 1.2; the surface energy is untested."}, "notes": ["The band edges are the crystal's own, and leave out the face's states in the gap.", "The cut leaves half of one plane on each side, and a face that ends in a whole plane can have very different values.", "The slab is bare and stoichiometric. A learned potential (PET-OMat) chose its cut and starting positions, from which r²SCAN relaxed it, with its middle held. A reconstruction may have been missed.", "The remaining notes are on the crystal's structure and ground state.", "Without spin–orbit coupling, the gap in r²SCAN of a compound of Pb, Bi or Po can be far wider than the real one, as it is in PbTe and Bi₂Te₃.", "With spin–orbit coupling a gap in r²SCAN is usually too narrow, so it needn't be nearer the real one than the gap without."], "caution": "Some of these results are doubtful; see the notes after them.", "values": {"surface_energy_J_per_m2": 0.41, "ionisation_energy_eV": 5.14, "electron_affinity_eV": 3.12, "ionisation_energy_hse06_eV": 5.34, "electron_affinity_hse06_eV": 3.01, "gap_at_face_eV": 1.91, "empty_surface_states_below_conduction_bottom_eV": 0.11, "tensile_surface_stress_averaged_over_directions_N_per_m": 1.2, "outer_atoms_move_out_from_slab_middle_A": {"S": -0.23}}, "structure": {"cell": {"a": 12.805, "b": 3.916, "c": 9.927, "beta": 127.9}, "sites": [["Ca", "4i", 0.1068, 0, 0.361], ["Bi", "4i", 0.292, 0, 0.8559], ["O", "4i", 0.2901, 0, 0.6406], ["S", "2a", 0, 0, 0], ["S", "4i", 0.3955, 0, 0.2637]], "relaxed_in": "r²SCAN", "starting_structure": "a calculated one, made by putting other elements into a structure from the Materials Project or the Crystallography Open Database and relaxing it with the learned potential PET-OMat", "slab": {"atoms": 54, "thickness_A": 23.5, "surface_cell": {"a": 6.7, "b": 7.83, "gamma": 73.0}}}, "ground_state": {"method": "r²SCAN", "program": "dft", "energy_above_hull_meV_per_atom": 13, "magnetic_order": "none"}, "notes_on_the_results": {"notes": ["Relaxing moves S atoms by up to 1.3 Å, so the values are of a face that has rearranged, and may no longer end as it was cut.", "The surface energy isn't converged with thickness: a thinner slab gives 0.51 J/m².", "The surface stress isn't converged with thickness: a thinner slab gives 0.9 N/m.", "The cut breaks 8.0 Bi–S (2.88 Å) and 4.0 Ca–S (2.95 Å) bonds per nm², besides 8.0 Bi–S (3.40 Å) contacts, for the two new faces together.", "The values leave out spin–orbit coupling, which takes the crystal's gap from 2.02 to 1.52 eV, and can move both band edges.", "Another cut of this face, which the learned potential puts about as low or lower, wasn't calculated to the end or failed a check."]}, "run_times": {"this_property": ["The learned potential PET-OMat, first guess at the structure, which DFT may not use (9 atoms): 11 s on 4 vCPUs (AMD EPYC).", "The learned potential PET-OMat, screening and relaxations of candidate slabs, 3 runs (at most 128 atoms): from 51 s (1 face) to 5.5 min (16 faces) on 16 vCPUs (AMD EPYC), summing to 7.3 min.", "r²SCAN relaxation in a fixed cell, 7 runs (cell with vacuum): from 13 s (18 atoms, 10 k-points, 7 steps) to 64 s (54 atoms, 9 k-points, 12 steps) on 16 vCPUs (AMD EPYC), summing to 3.8 min.", "r²SCAN single point, 10 runs: from 8 s (9 atoms, 60 k-points) to 41 s (27 atoms, 12 k-points, cell with vacuum) on 4 vCPUs (AMD EPYC), summing to 3.5 min.", "r²SCAN single point, 4 runs (cell with vacuum): from 16 s (36 atoms, 9 k-points) to 25 s (54 atoms, 9 k-points) on 16 vCPUs (AMD EPYC), summing to 81 s.", "r²SCAN single point with band energies, 3 runs (cell with vacuum): from 34 s (27 atoms, 18 k-points, bands at 32 k-points) to 49 s (54 atoms, 9 k-points, bands at 20 k-points) on 16 vCPUs (AMD EPYC), summing to 2.1 min.", "r²SCAN single point with band energies, 2 runs (9 atoms, bands at 1 k-point): 8 s (60 k-points) and 8 s (54 k-points) on 4 vCPUs (AMD EPYC).", "HSE06 single point with band energies (9 atoms, 60 k-points, bands at 2 k-points): 14 s on 16 vCPUs (AMD EPYC).", "HSE06 single point, 3 runs (cell with vacuum): from 27 s (18 atoms, 8 k-points) to 66 s (27 atoms, 8 k-points) on 16 vCPUs (AMD EPYC), summing to 2.3 min.", "Together these used 4.8 vCPU-hours.", "These runs were for 4 cuts of its faces together."]}}